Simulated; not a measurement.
{"formula": "MgV4O10", "space_group": "Pmm2", "property": "magnetic ordering temperature, exchange couplings and magnons", "method": {"name": "r²SCAN+U (U = 1 eV on V) fit to collinear orders' energies, with a classical Monte Carlo", "program": "The DFT code and UppASD 6.0.2", "known_error": "On oxides and fluorides with a U it was mostly too low, and came within a quarter of the measured ordering temperature for 7 of 9 in our first test but only 1 of 11 in a second, where it gave 0.1 to 2 times the measured one, and it was far too high for a ferromagnetic iodide."}, "notes": ["These values belong to the calculated collinear order, which may well not be the real one, and another order would have others.", "The couplings are from the energies of collinear orders, with the relaxed crystal held. 17 runs were made, in cells of up to 30 atoms. The k-meshes have 48 to 100 points.", "The model leaves out anisotropy, which can hold a collinear order against a small gain.", "The Curie–Weiss temperature is much rougher than an ordering temperature, and can have the wrong sign where couplings compete.", "A coupling's neighbours are the number of such pairs that an atom of its first site has, on average.", "With the same couplings, quantum spins S would have mean-field and Curie–Weiss temperatures (S + 1)/S times as large as these classical ones.", "With a U the couplings and magnons may still be too strong. Classical spins order too low, which can hide that in the temperature.", "An element's sites are numbered as they come in the structure.", "The remaining notes are on the crystal's structure and ground state.", "r²SCAN+U can choose the wrong magnetic order, or give one to a crystal that really has none.", "A U can give moments to a compound with one d electron that really has none, as it does the metal SrVO₃, and VO₂, whose ions really pair."], "values": {"neel_temperature_K": 4.4, "mean_field_temperature_K": 44, "curie_weiss_temperature_K": -52, "model_keeps_the_order": false, "magnon_bandwidth_meV": null, "mean_spins_with_what_they_induce_μB": {"V2": 1.0}, "chief_couplings": [{"pair": "V2–V2", "distance_Å": 3.46, "neighbours": 1, "spins": "opposed", "J_meV": -8.2}, {"pair": "V2–V2", "distance_Å": 3.5, "neighbours": 2, "spins": "opposed", "J_meV": -2.4}, {"pair": "V2–V2", "distance_Å": 4.67, "neighbours": 2, "spins": "parallel", "J_meV": 0.31}, {"pair": "V2–V2", "distance_Å": 4.92, "neighbours": 2, "spins": "parallel", "J_meV": -0.9}, {"pair": "V2–V2", "distance_Å": 5.81, "neighbours": 2, "spins": "opposed", "J_meV": 0.06}, {"pair": "V2–V2", "distance_Å": 5.84, "neighbours": 4, "spins": "opposed", "J_meV": 0.11}, {"pair": "V2–V2", "distance_Å": 6.78, "neighbours": 4, "spins": "parallel", "J_meV": 0.01}, {"pair": "V2–V2", "distance_Å": 7.86, "neighbours": 1, "spins": "parallel", "J_meV": -0.01}]}, "structure": {"cell": {"a": 3.497, "b": 11.318, "c": 4.671}, "sites": [["Mg", "1a", 0, 0, 0], ["V", "2g", 0, 0.3481, 0.1614], ["V", "2h", 0.5, 0.1529, 0.4155], ["O", "1b", 0, 0.5, 0.2568], ["O", "1c", 0.5, 0, 0.2438], ["O", "2g", 0, 0.1726, 0.2543], ["O", "2g", 0, 0.3461, 0.8241], ["O", "2h", 0.5, 0.1201, 0.7577], ["O", "2h", 0.5, 0.3211, 0.2888]], "relaxed_in": "r²SCAN+U (U = 1 eV on V)", "starting_structure": "a calculated one from the Alexandria database"}, "ground_state": {"method": "r²SCAN+U", "program": "dft", "energy_above_hull_meV_per_atom": 87, "magnetic_order": "antiferromagnetic"}, "notes_on_the_results": {"notes": ["They are fitted to E = −Σ J e·e over pairs of unit vectors, so a positive J favours parallel spins. There are 8 couplings, out to 7.9 Å, which take in those of longer bonds. The fit has no separate term for one bond within that reach, at 6.99 Å, so its coupling is either missing or taken in by others. The fit misses the energies by 0.00 meV per spin, where those energies span 14 meV per spin.", "All of one atom's couplings add up to: V2 +11.3 meV. In such a sum each counts as positive where it favours this order. In the model, parallel spins lie 12 meV per spin above this order, with the structure held.", "Cooling periodic samples in UppASD finds nothing that counts as another order, but minimising the model's energy in our own scripts finds a coplanar state, such as a spiral, 0.01 meV per spin below this order. That gain is 0.1% of that state's energy. In that state the V2–V2 pairs at 7.86 Å that are parallel in this order have a mean cosine of −1.00.", "In a classical Monte Carlo (UppASD) a sample that wasn't shaped for the lower state orders at 4.4 K, against 44 K in mean field. That state isn't the collinear order that was calculated, but is nearly level with it and has no net moment either, so those temperatures are taken for the crystal's. In one direction its order has next to no stiffness, since its layers or chains are hardly coupled or since couplings cancel, and a lone layer or chain of such spins never quite orders. So the Monte Carlo's figure is only an estimate: the temperature at which the order spreads across the finite sample that was simulated, or across one of its layers. Whether and where the real crystal orders would depend on its anisotropy and on quantum fluctuations, which are left out.", "The remaining notes are on the crystal's structure and ground state.", "Another structure of this formula, one from the Materials Project in space group P-1, lies 67 meV per atom below the crystal."]}, "run_times": {"this_property": ["r²SCAN+U single point, 15 runs (30 atoms, spin-polarised): from 14 s (48 k-points) to 34 s (60 k-points) on 16 vCPUs (AMD EPYC), summing to 5.2 min.", "r²SCAN+U single point, 2 runs (15 atoms, 100 k-points, spin-polarised): 29 to 34 s each on 4 vCPUs (AMD EPYC).", "UppASD, classical Heisenberg Monte Carlo temperature scan with the model's ground state and spin waves, 2 runs (4 spins and 36 couplings per cell, supercells of some thousands of spins): 43 s to 5.2 min each on 16 vCPUs.", "Together these used 3.0 vCPU-hours."]}}